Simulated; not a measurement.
{"material": "HfO2 with N on 1.56% of the anion sites and H on 1.56% of the anion sites, stress-free", "series": ["Fluorite oxides with 1 N on anion sites and 1 H on anion sites, in a cell of 32 formula units, stress-free: the host changes", "HfO2 with 1 N on anion sites and 1 X on anion sites, in a cell of 32 formula units, stress-free: the element X changes", "HfO2 with n N on anion sites and n H on anion sites, in a cell of 32 formula units, stress-free: the number n changes"], "method": "Plane-wave PAW DFT in our DFT code, with static nuclei, in a neutral periodic cell of 32 formula units, Hf32O62NH. Structures were searched with the learned potential PET-MAD, which also proposed the steps, and relaxed on r²SCAN+rVV10's forces at the k-point (¼, ¼, ¼). Values in r²SCAN, PBEsol and LDA are each relaxed again in that functional, on its own lattice, and HSE06's are single points on the r²SCAN+rVV10 structures. Energies, gaps and charges are taken on four k-points that include Γ, after a search for lower electronic states, which also tries spin in the main method, and in the others if the gap is narrow. A gap is between the last filled and the first empty level there, a defect's included. The smooth cutoff is centred at 570 eV, or 510 eV in HSE06. The cell's edges are free and its angles held, but for the monoclinic phase's own. The polar phase's long axis is a, its polar and spacer layers alternate along b, and its polar axis is c. Space groups are those of the pure oxides. Each phase was tested for a plateau by relaxing its atoms further, towards 0.001 eV/Å, and then its cell if they moved, and any fall of over 0.5 meV per formula unit was kept. Coordinations are Hoppe's effective ones, with their weighted bond lengths. PET-MAD tried each compensating vacancy or guest anion on each site in turn, separately in each stress-free phase. The search for the tetragonal phase leans against forms in which Hf and Zr lose their eighth bond, and of two searches for a sevenfold phase, one that keeps it whole is preferred to one that half collapses. Two cells' levels are lined up by the mean electrostatic potential at their O atoms. There is no vibrational, surface or interface energy.", "known_errors": ["The checks against measurements give mean differences, for r²SCAN+rVV10 unless another method is named. Our marks were set beforehand. A value's is in brackets, and changes between compositions or stresses have to be within 50% of their size, with 80% going the right way.", "The polar phase's lattice constants, against measured ones of HfO2 with Ce, Y or Zr and of ZrO2: 0.6% off on 16 values (mark 1%). This met our marks.", "The HSE06 gap, against a film of Hf0.5Zr0.5O2: 6% too high on 1 value (mark 10%). This met our marks.", "The tetragonal phase's energy over the monoclinic's at 0 K, against the heats of that change in hot HfO2 and ZrO2: 28% too high on 2 values (mark 30%); the change is 98% off. This missed our marks.", "Whether the dopants with which one lab found a high remanent polarisation (Y, La, Sr, Ba, Nd, Sm and Er) favour polar over monoclinic HfO2, at 6.25%, more than those with a low one (Al, Ga, In, Mg, Co and Ni): 42 of 42 pairs go the right way. This met our marks. The order within either group wasn't tested.", "Which way HfO2's phases move with more Y, Sr, Ba, Mg or Ce, against experiment: 5 of 6 go the right way. This met our marks. The wrong one is Mg's.", "Other dopants weren't checked, nor the effects of vacancies or strain.", "VASP's r²SCAN+rVV10 differs by 6% on 23 energies (of 36 meV per formula unit on average).", "In undoped crystals, on 33 energies (of 47 meV per formula unit on average), the differences from the RPA are 6% for r²SCAN+rVV10, 33% for r²SCAN, 13% for PBEsol, 35% for LDA and 50% for HSE06.", "A doped cell's stress-free phases are searched twice, the second time harder. So a lower form may remain.", "Another quasi-random arrangement of the dopants changed 84 energies between phases by 24% on average, and 28 meV per formula unit at most."], "energy_over_the_polar_phase_meV_per_formula_unit": {"monoclinic (P2₁/c)": {"r²SCAN+rVV10": -51.9, "r²SCAN": -69.4, "PBEsol": -67.6, "LDA": -56.9, "HSE06": -77.5, "methods_agree_on_the_sign": "yes"}, "antipolar orthorhombic (Pbca)": {"r²SCAN+rVV10": -18.3, "r²SCAN": -14.9, "PBEsol": -15.5, "LDA": -17.2, "HSE06": -12.4, "methods_agree_on_the_sign": "yes"}, "tetragonal (P4₂/nmc)": {"r²SCAN+rVV10": 78.2, "r²SCAN": 80.3, "PBEsol": 72.5, "LDA": 65.0, "HSE06": 74.7, "methods_agree_on_the_sign": "yes"}, "non-polar orthorhombic (Pbcn)": {"r²SCAN+rVV10": 79.2, "r²SCAN": 34.2, "PBEsol": 76.4, "LDA": 135.8, "HSE06": 11.6, "methods_agree_on_the_sign": "yes"}}, "lowest_of_these": {"r²SCAN+rVV10": "monoclinic", "r²SCAN": "monoclinic", "PBEsol": "monoclinic", "LDA": "monoclinic", "HSE06": "monoclinic"}, "changes": {"from": "HfO2, stress-free", "the monoclinic (P2₁/c) phase's energy over the polar phase's, in meV per formula unit": {"r²SCAN+rVV10": -7.7, "r²SCAN": -7.7, "PBEsol": -6.8, "LDA": -7.3, "HSE06": -8.2, "methods_agree_on_the_sign": "yes"}, "the antipolar orthorhombic (Pbca) phase's energy over the polar phase's, in meV per formula unit": {"r²SCAN+rVV10": 1.5, "r²SCAN": 1.1, "PBEsol": 1.2, "LDA": 1.4, "HSE06": 1.0, "methods_agree_on_the_sign": "too close to tell"}, "the tetragonal (P4₂/nmc) phase's energy over the polar phase's, in meV per formula unit": {"r²SCAN+rVV10": -3.1, "r²SCAN": -2.4, "PBEsol": -2.8, "LDA": -3.3, "HSE06": -2.5, "methods_agree_on_the_sign": "yes"}, "the non-polar orthorhombic (Pbcn) phase's energy over the polar phase's, in meV per formula unit": {"r²SCAN+rVV10": 13.3, "r²SCAN": 13.8, "PBEsol": 13.8, "LDA": 12.8, "HSE06": 15.7, "methods_agree_on_the_sign": "yes"}, "the polar phase's gap, in eV": {"r²SCAN+rVV10": -0.55, "r²SCAN": -0.52, "PBEsol": -0.46, "LDA": -0.5, "HSE06": -0.7, "methods_agree_on_the_sign": "yes"}, "the polar phase's last filled and first empty levels, in eV": {"HSE06": [0.51, -0.2]}}, "phases": {"polar orthorhombic (Pca2₁)": {"search": "PET-MAD relaxed 171 starts, of which 171 kept this phase, and r²SCAN+rVV10 refined 13.", "r²SCAN+rVV10": {"a_b_c_A": [5.228, 5.017, 5.05], "volume_per_cation_site_A3": 33.12, "by_element": {"Hf": {"coordination": 6.8, "bond_A": 2.132, "bader_charge_e": 2.72}, "O": {"coordination": 3.4, "bond_A": 2.13, "bader_charge_e": -1.37}, "N": {"coordination": 4.0, "bond_A": 2.123, "bader_charge_e": -1.75}, "H": {"coordination": 2.8, "bond_A": 2.158, "bader_charge_e": -0.65}}, "mean_anion_shifts_from_fluorite_A": {"tetragonal_along_a": 0.348, "polar_along_c": 0.285, "antipolar_along_c": 0.283}, "rms_shift_from_the_pure_phase_A": 0.04}, "r²SCAN": {"a_b_c_A": [5.243, 5.029, 5.065]}, "PBEsol": {"a_b_c_A": [5.225, 5.017, 5.048]}, "LDA": {"a_b_c_A": [5.179, 4.977, 5.004]}, "gap_eV": {"r²SCAN+rVV10": 4.43, "r²SCAN": 4.46, "PBEsol": 3.92, "LDA": 3.87, "HSE06": 5.44}, "lowest_sites_found": [{"what": "N", "bonded_sites": ["Hf", "Hf", "Hf", "Hf"]}, {"what": "H", "bonded_sites": ["Hf", "Hf", "Hf"]}]}, "monoclinic (P2₁/c)": {"search": "PET-MAD relaxed 171 starts, of which 171 kept this phase, and r²SCAN+rVV10 refined 11.", "r²SCAN+rVV10": {"a_b_c_A": [5.269, 5.096, 5.176], "angles_deg": [90.0, 90.0, 99.4], "volume_per_cation_site_A3": 34.28, "by_element": {"Hf": {"coordination": 6.7, "bond_A": 2.126, "bader_charge_e": 2.71}, "O": {"coordination": 3.4, "bond_A": 2.127, "bader_charge_e": -1.36}, "H": {"coordination": 2.9, "bond_A": 2.13, "bader_charge_e": -0.63}, "N": {"coordination": 4.0, "bond_A": 2.134, "bader_charge_e": -1.77}}}, "r²SCAN": {"a_b_c_A": [5.297, 5.118, 5.176], "angles_deg": [90.0, 90.0, 99.6]}, "PBEsol": {"a_b_c_A": [5.275, 5.101, 5.171], "angles_deg": [90.0, 90.0, 99.7]}, "LDA": {"a_b_c_A": [5.222, 5.054, 5.135], "angles_deg": [90.0, 90.0, 99.7]}, "gap_eV": {"r²SCAN+rVV10": 4.39, "r²SCAN": 4.43, "PBEsol": 3.83, "LDA": 3.75, "HSE06": 5.38}, "last_filled_and_first_empty_levels'_shifts_from_the_polar_phase_eV": {"HSE06": [-0.11, -0.17]}, "lowest_sites_found": [{"what": "H", "bonded_sites": ["Hf", "Hf", "Hf"]}, {"what": "N", "bonded_sites": ["Hf", "Hf", "Hf", "Hf"]}]}, "antipolar orthorhombic (Pbca)": {"search": "PET-MAD relaxed 171 starts, of which 171 kept this phase, and r²SCAN+rVV10 refined 14.", "r²SCAN+rVV10": {"a_b_c_A": [5.218, 4.991, 5.055], "volume_per_cation_site_A3": 32.91, "by_element": {"Hf": {"coordination": 6.9, "bond_A": 2.134, "bader_charge_e": 2.72}, "O": {"coordination": 3.5, "bond_A": 2.132, "bader_charge_e": -1.37}, "N": {"coordination": 4.0, "bond_A": 2.122, "bader_charge_e": -1.75}, "H": {"coordination": 2.8, "bond_A": 2.157, "bader_charge_e": -0.65}}}, "r²SCAN": {"a_b_c_A": [5.227, 5.006, 5.07]}, "PBEsol": {"a_b_c_A": [5.215, 4.991, 5.053]}, "LDA": {"a_b_c_A": [5.174, 4.949, 5.009]}, "gap_eV": {"r²SCAN+rVV10": 4.3, "r²SCAN": 4.32, "PBEsol": 3.76, "LDA": 3.71, "HSE06": 5.32}, "last_filled_and_first_empty_levels'_shifts_from_the_polar_phase_eV": {"HSE06": [0.02, -0.1]}, "lowest_sites_found": [{"what": "N", "bonded_sites": ["Hf", "Hf", "Hf", "Hf"]}, {"what": "H", "bonded_sites": ["Hf", "Hf", "Hf"]}]}, "tetragonal (P4₂/nmc)": {"search": "PET-MAD relaxed 219 starts, of which 190 kept this phase, and r²SCAN+rVV10 refined 18.", "r²SCAN+rVV10": {"a_b_c_A": [5.167, 5.047, 5.047], "volume_per_cation_site_A3": 32.91, "by_element": {"Hf": {"coordination": 6.7, "bond_A": 2.14, "bader_charge_e": 2.73}, "O": {"coordination": 3.3, "bond_A": 2.141, "bader_charge_e": -1.37}, "N": {"coordination": 3.8, "bond_A": 2.119, "bader_charge_e": -1.76}, "H": {"coordination": 2.9, "bond_A": 2.132, "bader_charge_e": -0.63}}, "rms_shift_from_the_pure_phase_A": 0.06, "share_of_Hf_and_Zr_with_eight_bonds_of_those_that_vacancies_allow": 1}, "r²SCAN": {"a_b_c_A": [5.193, 5.059, 5.059]}, "PBEsol": {"a_b_c_A": [5.158, 5.046, 5.046]}, "LDA": {"a_b_c_A": [5.094, 5.004, 5.004]}, "gap_eV": {"r²SCAN+rVV10": 4.52, "r²SCAN": 4.55, "PBEsol": 4.0, "LDA": 3.88, "HSE06": 5.48}, "last_filled_and_first_empty_levels'_shifts_from_the_polar_phase_eV": {"HSE06": [0.09, 0.14]}, "lowest_sites_found": [{"what": "N", "bonded_sites": ["Hf", "Hf", "Hf", "Hf"]}, {"what": "H", "bonded_sites": ["Hf", "Hf", "Hf", "Hf"]}]}, "non-polar orthorhombic (Pbcn)": {"search": "PET-MAD relaxed 171 starts, of which 171 kept this phase, and r²SCAN+rVV10 refined 16.", "r²SCAN+rVV10": {"a_b_c_A": [5.705, 4.909, 5.204], "volume_per_cation_site_A3": 36.44, "by_element": {"Hf": {"coordination": 5.8, "bond_A": 2.081, "bader_charge_e": 2.73}, "O": {"coordination": 2.9, "bond_A": 2.081, "bader_charge_e": -1.37}, "N": {"coordination": 3.0, "bond_A": 2.023, "bader_charge_e": -1.7}, "H": {"coordination": 2.9, "bond_A": 2.2, "bader_charge_e": -0.67}}}, "r²SCAN": {"a_b_c_A": [5.737, 4.91, 5.224]}, "PBEsol": {"a_b_c_A": [5.707, 4.912, 5.2]}, "LDA": {"a_b_c_A": [5.629, 4.893, 5.145]}, "gap_eV": {"r²SCAN+rVV10": 4.49, "r²SCAN": 4.43, "PBEsol": 4.0, "LDA": 4.11, "HSE06": 5.45}, "last_filled_and_first_empty_levels'_shifts_from_the_polar_phase_eV": {"HSE06": [0.14, 0.15]}, "lowest_sites_found": [{"what": "N", "bonded_sites": ["Hf", "Hf", "Hf"]}, {"what": "H", "bonded_sites": ["Hf", "Hf", "Hf"]}]}}, "r²SCAN+rVV10_structure_of_the_polar_phase": {"cell_A": [[10.456, 0.0, 0.0], [0.0, 10.034, 0.0], [0.0, 0.0, 10.1]], "fractional_positions": {"Hf": "0.0157 0.0086 0.9999; 0.0176 0.0087 0.4982; 0.9835 0.2413 0.2493; 0.9832 0.2407 0.7491; 0.0170 0.5082 0.9997; 0.0163 0.5082 0.5004; 0.9829 0.7433 0.2488; 0.9838 0.7408 0.7500; 0.2373 0.0143 0.2462; 0.2330 0.0081 0.7472; 0.2668 0.2335 0.9945; 0.2664 0.2416 0.5002; 0.2300 0.5169 0.2519; 0.2344 0.5082 0.7519; 0.2666 0.7432 0.0000; 0.2666 0.7432 0.5016; 0.5120 0.0131 0.0050; 0.5165 0.0074 0.5013; 0.4883 0.2358 0.2521; 0.4845 0.2408 0.7496; 0.5153 0.5078 0.9994; 0.5155 0.5088 0.4999; 0.4830 0.7412 0.2502; 0.4842 0.7414 0.7516; 0.7351 0.0070 0.2505; 0.7330 0.0073 0.7520; 0.7664 0.2408 0.9997; 0.7670 0.2406 0.5007; 0.7325 0.5087 0.2496; 0.7336 0.5086 0.7499; 0.7655 0.7412 0.9991; 0.7665 0.7405 0.5003", "O": "0.1292 0.1504 0.1233; 0.1188 0.1463 0.3732; 0.1323 0.1452 0.6238; 0.1176 0.1441 0.8730; 0.0710 0.4108 0.1819; 0.1837 0.4108 0.4284; 0.0665 0.4104 0.6812; 0.1851 0.4123 0.9344; 0.1310 0.6483 0.1255; 0.1173 0.6457 0.3745; 0.1334 0.6443 0.6251; 0.1170 0.6455 0.8754; 0.0666 0.9129 0.1807; 0.1855 0.9119 0.4330; 0.0655 0.9101 0.6802; 0.1840 0.9116 0.9305; 0.3680 0.1044 0.3792; 0.3832 0.1054 0.6248; 0.3671 0.1034 0.8701; 0.4306 0.3418 0.4268; 0.3160 0.3393 0.6807; 0.4311 0.3409 0.9292; 0.3795 0.6004 0.1265; 0.3662 0.6064 0.3764; 0.3837 0.6047 0.6265; 0.3670 0.6066 0.8760; 0.3158 0.8381 0.1825; 0.4356 0.8381 0.4326; 0.3164 0.8387 0.6823; 0.4345 0.8396 0.9337; 0.6375 0.1438 0.1272; 0.6182 0.1430 0.3763; 0.6334 0.1448 0.6262; 0.6161 0.1461 0.8771; 0.5617 0.4090 0.1791; 0.6826 0.4088 0.4297; 0.5662 0.4102 0.6797; 0.6833 0.4103 0.9309; 0.6313 0.6447 0.1249; 0.6167 0.6443 0.3751; 0.6332 0.6449 0.6251; 0.6172 0.6443 0.8750; 0.5661 0.9106 0.1844; 0.6854 0.9103 0.4328; 0.5655 0.9108 0.6822; 0.6845 0.9108 0.9323; 0.8830 0.1044 0.1251; 0.8682 0.1051 0.3747; 0.8832 0.1040 0.6248; 0.8672 0.1051 0.8749; 0.8168 0.3404 0.1808; 0.9342 0.3390 0.4319; 0.8161 0.3391 0.6811; 0.9345 0.3388 0.9311; 0.8827 0.6041 0.1251; 0.8668 0.6042 0.3746; 0.8832 0.6043 0.6249; 0.8671 0.6044 0.8747; 0.8159 0.8382 0.1807; 0.9344 0.8388 0.4307; 0.8156 0.8382 0.6822; 0.9343 0.8388 0.9314", "N": "0.3802 0.1171 0.1261", "H": "0.3143 0.3471 0.1805"}}, "run_times": ["one phase's search with PET-MAD, and its r²SCAN+rVV10 relaxations in our DFT code, 10 runs (96 atoms): 741 to 8,288 s each on 8 vCPUs (AMD EPYC, AMD EPYC 9755, Intel Xeon).", "tighter r²SCAN+rVV10 relaxations of the phases in our DFT code, 5 runs (96 atoms): 57 to 87 s each on 8 vCPUs (AMD EPYC 9755).", "r²SCAN+rVV10 single points in our DFT code, with a search for lower electronic states and Bader charges (96 atoms): 2,619 s on 8 vCPUs (AMD EPYC 9755).", "the phases, bands and saddle relaxed again in r²SCAN, in our DFT code, with steps from PET-MAD (96 atoms): 2,141 s on 8 vCPUs (AMD EPYC 9755).", "tighter r²SCAN relaxations of the phases in our DFT code (96 atoms): 680 s on 8 vCPUs (AMD EPYC 9755).", "r²SCAN single points in our DFT code, with a search for lower electronic states (96 atoms): 1,135 s on 8 vCPUs (AMD EPYC 9755).", "the phases, bands and saddle relaxed again in PBEsol, in our DFT code, with steps from PET-MAD (96 atoms): 2,623 s on 8 vCPUs (AMD EPYC 9755).", "tighter PBEsol relaxations of the phases in our DFT code (96 atoms): 291 s on 8 vCPUs (AMD EPYC 9755).", "PBEsol single points in our DFT code, with a search for lower electronic states (96 atoms): 225 s on 8 vCPUs (AMD EPYC 9755).", "the phases, bands and saddle relaxed again in LDA, in our DFT code, with steps from PET-MAD (96 atoms): 2,109 s on 8 vCPUs (AMD EPYC 9755).", "tighter LDA relaxations of the phases in our DFT code (96 atoms): 356 s on 8 vCPUs (AMD EPYC 9755).", "LDA single points in our DFT code, with a search for lower electronic states (96 atoms): 283 s on 8 vCPUs (AMD EPYC 9755).", "HSE06 single points in our DFT code, with a search for lower electronic states, 2 runs (96 atoms): 82 to 91 s each on one H100.", "r²SCAN+rVV10 single points in our DFT code, with a search for lower electronic states (96 atoms): 268 s on 8 vCPUs (AMD EPYC 9755)."]}